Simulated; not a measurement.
{"formula": "Na2Y(CO3)F3", "space_group": "Pbca", "property": "relaxed structure and formation energy", "method": {"name": "r²SCAN", "program": "dft", "known_error": "On oxides and halides in our tests, it missed measured formation enthalpies by 0.07 eV per atom and volumes by 1% on average. Its competing phases and elements may have used any of our builds. Put on one zero, their energies agreed within 0.13 meV per atom in nine of ten, but about one magnetic run in fifty ended in another state."}, "notes": ["A learned potential took the relaxation's first steps, and DFT finished it. No distortion of lower symmetry was looked for, except any that an order of spins or orbitals brings, so the crystal may be unstable against one.", "The hull is built from a list of measured and predicted phases of these elements, in the same method. Most of those were relaxed by a learned potential and then loosely by DFT, which in a few left the potential's cell as it was.", "In our tests the cohesive energies of 22 transition metals missed by 0.4 eV per atom on average, and a compound carries its elements' errors in proportion.", "A label such as Na1 counts that element's sites, in the structure's order.", "Our list of phases has no other structure of this formula, so none was compared.", "The gap in r²SCAN is typically 20 to 30% too narrow, by our tests."], "structure": {"cell": {"a": 6.439, "b": 10.62, "c": 14.033}, "sites": [["Na", "8c", 0.0543, 0.0065, 0.1059], ["Na", "8c", 0.2352, 0.7213, 0.756], ["Y", "8c", 0.0035, 0.1842, 0.4856], ["C", "8c", 0.0041, 0.518, 0.1756], ["O", "8c", 0.0011, 0.0615, 0.7422], ["O", "8c", 0.0505, 0.1336, 0.3147], ["O", "8c", 0.0697, 0.0129, 0.5901], ["F", "8c", 0.1529, 0.6253, 0.479], ["F", "8c", 0.1954, 0.22, 0.102], ["F", "8c", 0.2073, 0.1599, 0.9203]], "relaxed_in": "r²SCAN", "before_relaxation": {"source": "a calculated one from the Materials Project", "space_group": "Pbca", "cell": {"a": 6.54, "b": 10.793, "c": 14.251}, "sites": [["Na", "8c", 0.0525, 0.0067, 0.1071], ["Na", "8c", 0.2356, 0.7217, 0.7561], ["Y", "8c", 0.0056, 0.1839, 0.4858], ["C", "8c", 0.0031, 0.5176, 0.1747], ["O", "8c", 0.0013, 0.0615, 0.741], ["O", "8c", 0.0519, 0.1324, 0.3157], ["O", "8c", 0.068, 0.0126, 0.5895], ["F", "8c", 0.1508, 0.6258, 0.4794], ["F", "8c", 0.1979, 0.2207, 0.1017], ["F", "8c", 0.2089, 0.1617, 0.9206]]}}, "values": {"formation_energy_eV_per_atom": -2.954, "energy_above_hull_meV_per_atom": 0, "cohesive_energy_eV_per_atom": 5.46, "band_gap_eV": 6.15, "gap_is_direct": true, "least_direct_gap_eV": 6.15, "density_g_per_cm3": 3.49, "volume_Å3_per_atom": 12.0, "magnetic_order": "none", "dimensions_of_bonding": 3, "is_polar": false, "nearest_neighbours_Å": {"C–O": 1.26, "Na–F": 2.19, "Na–O": 2.23, "Y–F": 2.29}, "neighbours": {"Na1": "4 F at 2.19 to 2.47 Å and 2 O at 2.28 and 2.44 Å", "Na2": "4 O at 2.23 to 2.60 Å and 2 F at 2.29 and 2.42 Å", "Y": "6 F at 2.29 to 2.36 Å and 3 O (1 at 2.38, 1 at 2.39 and 1 at 2.48 Å)", "C": "3 O (1 at 1.26, 1 at 1.28 and 1 at 1.31 Å)", "O1": "1 C at 1.26 Å and 3 Na (2 at 2.28 and 1 at 2.41 Å)", "O2": "1 C at 1.28 Å, 2 Na at 2.23 and 2.60 Å and 1 Y at 2.48 Å", "O3": "1 C at 1.31 Å, 2 Y at 2.38 and 2.39 Å and 1 Na at 2.44 Å", "F1, F2 and F3": "2 Na at 2.19 to 2.47 Å and 2 Y at 2.29 to 2.36 Å"}, "shortest_distances_of_other_pairs_Å": {"Na–Na": 3.06, "Y–Y": 3.53, "Na–Y": 3.67}, "lowest_mixture_of_other_formulas": [{"formula": "NaY(CO3)F2", "space_group": "Pnma", "share_of_atoms": 0.8, "formation_energy_eV_per_atom": -2.951, "structure_is_from": "the Materials Project"}, {"formula": "NaF", "space_group": "Fm-3m", "share_of_atoms": 0.2, "formation_energy_eV_per_atom": -2.951, "structure_is_from": "the Materials Project"}], "energy_above_that_mixture_meV_per_atom": -3}, "notes_on_the_results": {"notes": ["Through its 2 O and 4 F, Na1 shares edges with 2 Na and 4 Y, and corners with 2 Na (Na–O/F–Na 97 to 108°), 2 Y and 2 C. Through its 4 O and 2 F, Na2 shares edges with 3 Na and 2 Y, and corners with 2 Na (Na–O/F–Na 97 to 108°), 2 Y and 4 C. Through its 3 O and 6 F, Y shares faces with 2 Y, edges with 6 Na, 1 Y and 1 C, and corners with 4 Na and 1 C. Through its 3 O, C shares an edge with 1 Y, and corners with 6 Na and 1 Y.", "The formation energy is relative to bcc Na, hcp Y (ferromagnetic in r²SCAN, unlike the real metal; the moments lower that metal by about 40 meV per Y atom), graphite, O₂ molecules and F₂ molecules.", "The relaxed crystal is itself among the listed phases, one from the Materials Project, and the Materials Project or the COD lists a sample in its space group.", "No moments survive from a start with parallel spins.", "The band gap is direct, at Γ."]}, "run_times": {"relaxation_and_ground_state": ["The learned potential PET-MAD, first guess at the structure, which DFT may not use (80 atoms): 17 s on 4 vCPUs (AMD EPYC).", "r²SCAN single point, 2 runs (80 atoms): 15 s (12 k-points, spin-polarised) and 17 s (54 k-points) on 16 vCPUs (AMD EPYC).", "r²SCAN relaxation (80 atoms, 12 k-points, 5 steps): 20 s on 16 vCPUs (Intel Xeon).", "r²SCAN single point with band energies, 2 runs (80 atoms, 12 k-points): 23 s (bands at 4 k-points) and 61 s (bands at 39 k-points) on 16 vCPUs (Intel Xeon).", "Together these used 37 vCPU-minutes."]}}